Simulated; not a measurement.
{"material": "amorphous SiO₂/largely crystalline HfO₂ with an oxide layer of 75% Te and 25% Ga", "family": "dipole layers between amorphous silica and largely crystalline hafnia", "design": {"dopant": "Ga", "codopant": "Te", "share": 75}, "added_cations_1e14_per_cm2": {"Ga": 1.81, "Te": 5.44}, "method": "Learned potentials made this structure. NEP89 quenched the two films, and PET-MAD relaxed them, and then, with every mass set to 25 u, melted the middle of the stack at 5000 K, held it at 3200 K for 4.5 ps, cooled it to 1400 K in 9 ps and then to 100 K, and relaxed it. r²SCAN at 500 eV (PAW, Γ point, dipole correction) then relaxed it for up to 12 steps, towards 0.12 eV/Å. Atoms tagged 0 stayed where the potentials put them, and those tagged 2 moved as one body. The undoped stacks' and crystalline oxides' values were calculated beforehand in the DFT code, with the same PAW files. A threshold shift is the vacuum step of a blank, which is the same stack with a layer of HfO₂, less this stack's.", "check_against_measurements": "This method missed its check: for six elements, differences between mean shifts were 0.32 V off, where 0.25 was allowed and predicting no change gives 0.44. That supports a large change's direction, and not its size. The other quantities are unchecked. No measured shift was compared for Ga. No measured shift was compared for Te.", "limits": "There is no silicon channel, gate metal or fixed charge, and the layer was put at the interface by hand. The potentials have no explicit long-range electrostatics. PET-MAD's energies favour large dipoles more than r²SCAN's do, so it probably exaggerates differences between layers. The slab's free faces can set its gap. The melt's height is fixed by an assumed volume for each oxide, which the added thickness mostly repeats.", "note": "This is one small glass. Its step scatters from glass to glass by 0.6 to 1.2 V, depending on the layer, so only the mean of many is a prediction. A state's shares are as the DFT code divides it among the atoms, and another division would give other shares.", "zero_of_the_shifts": "The blank only adds HfO₂ to HfO₂, which should shift nothing, yet its vacuum step lies 0.26 ± 0.05 V from that of the stack with no layer, for an unknown cause. So the zero of these shifts is unsure by about that much, and those from the blank were mostly more negative than the measured ones.", "threshold_shift_of_all_cells_V": {"mean": -0.64, "standard_error": 0.068, "cells": 127, "mean_from_the_stack_with_no_layer": -0.374}, "r2SCAN": {"vacuum_step_hafnia_less_silica_eV": 0.57, "slab_gap_eV": 3.402, "highest_filled_state_shares": {"Si": 0.0, "O": 0.94, "Hf": 0.06, "Te": 0.0, "Ga": 0.0}, "lowest_empty_state_shares": {"Si": 0.01, "O": 0.46, "Hf": 0.03, "Te": 0.49, "Ga": 0.0}, "threshold_shift_V": -0.966, "largest_force_left_eV_per_angstrom": 0.057, "dopants": {"Ga": {"effective_coordination_number": 3.83, "oxygen_bond_angstrom": 1.826, "share_of_its_oxygens_on_Si": 0.62, "share_of_its_oxygens_on_Hf": 0.38}, "Te": {"effective_coordination_number": 3.64, "oxygen_bond_angstrom": 1.953, "share_of_its_oxygens_on_Si": 0.16, "share_of_its_oxygens_on_Hf": 0.74}}, "Si_O_Si_bridges": 44, "oxygens_on_one_Si": 8, "O_O_bonds": 0}, "structure_from_the_learned_potentials": {"cell_angstrom": [10.5, 10.5, 31.0], "elements": "Si O O Si Si Si Si O O Si Si O Si O O O O O O Si O O Si O O O O Si O Si O Si O O O O O O Si O O O Si O Si O Si Si O Si O Si Si O O Si O O O O O O O Si O Si O O O O O O O O O O Hf O O O O O O Hf Hf O Hf Hf Hf Hf O Hf O O Hf Hf Hf O O O O O O Hf Hf O O O O O O O Hf O O Hf O O O O O Hf O Hf O O O O O O O Hf O Hf O Hf Hf O O O Hf O Hf Hf O O Te O O Te Ga Te O O Te O O Te O Te O O O O Ga O O", "tags": "11100111110010101000110110011010100010101011100001110010100110110111010111121121121111111211121121112122112111212211122121112212122112112111221111111111111111111111111", "positions_angstrom": [[0.359, 0.804, 13.247], [4.175, 4.34, 11.001], [3.181, 8.099, 11.68], [3.596, 3.694, 6.828], [5.059, 10.08, 8.648], [7.418, 4.709, 12.363], [2.279, 5.683, 14.433], [9.844, 10.367, 12.442], [9.941, 2.132, 13.689], [1.788, 7.32, 11.904], [6.963, 6.134, 8.415], [6.933, 4.547, 8.706], [9.843, 9.338, 11.187], [4.485, 0.013, 5.437], [5.951, 4.318, 12.962], [4.47, 0.942, 7.951], [1.667, 1.224, 12.402], [0.477, 1.61, 8.095], [4.698, 9.013, 7.5], [1.615, 8.083, 7.286], [3.562, 5.164, 13.526], [10.2, 5.791, 9.561], [4.222, 6.594, 6.78], [0.144, 3.998, 11.561], [7.771, 3.804, 11.045], [10.227, 4.294, 7.437], [6.672, 10.283, 8.814], [4.37, 9.157, 11.495], [3.885, 2.598, 12.947], [5.058, 1.201, 6.434], [7.248, 1.887, 13.869], [3.952, 9.093, 6.036], [10.006, 10.311, 9.908], [4.401, 7.62, 5.5], [2.312, 8.982, 6.077], [0.42, 6.954, 7.214], [1.681, 6.96, 13.508], [8.428, 6.353, 7.712], [4.256, 3.161, 9.858], [5.656, 6.439, 7.523], [0.563, 8.287, 11.443], [4.059, 3.789, 8.375], [3.235, 1.448, 11.997], [3.317, 1.946, 10.453], [7.179, 3.251, 9.628], [4.502, 2.638, 5.984], [7.608, 0.792, 7.915], [0.862, 3.185, 7.912], [8.03, 2.126, 8.787], [7.11, 7.64, 11.171], [10.082, 6.452, 18.184], [0.768, 4.872, 10.393], [9.959, 5.845, 7.953], [2.048, 3.235, 6.812], [8.429, 8.567, 11.186], [10.395, 0.1, 8.348], [6.808, 7.132, 9.676], [1.39, 3.783, 9.338], [3.802, 5.15, 6.179], [4.32, 9.654, 9.972], [0.714, 0.181, 14.674], [8.996, 0.065, 7.486], [5.855, 1.986, 16.199], [4.379, 4.127, 12.61], [0.916, 9.347, 8.087], [8.615, 1.894, 14.705], [5.758, 2.545, 9.942], [4.044, 0.053, 12.31], [6.688, 1.162, 6.599], [1.799, 5.967, 11.024], [2.917, 7.122, 7.695], [8.54, 4.543, 13.516], [4.54, 7.671, 19.399], [1.949, 1.628, 18.296], [6.496, 10.131, 16.912], [6.808, 0.274, 25.563], [8.1, 3.951, 19.883], [8.809, 8.178, 16.356], [8.737, 6.051, 23.923], [5.44, 0.28, 19.785], [3.55, 10.064, 21.507], [10.002, 4.01, 23.181], [8.888, 2.954, 15.897], [8.657, 9.85, 17.543], [0.991, 4.926, 19.159], [2.985, 0.202, 16.081], [3.227, 0.898, 20.047], [5.725, 6.598, 20.738], [0.197, 2.349, 22.075], [5.335, 5.851, 24.432], [9.172, 7.558, 21.848], [5.648, 2.391, 22.691], [5.138, 7.57, 16.701], [3.648, 9.442, 24.391], [7.229, 9.996, 20.602], [10.386, 5.937, 22.625], [7.674, 7.629, 23.216], [10.168, 0.83, 17.251], [4.191, 5.092, 21.012], [0.889, 8.393, 20.922], [6.72, 4.852, 25.406], [9.144, 2.739, 20.976], [0.44, 7.552, 23.686], [5.568, 9.893, 24.372], [2.852, 8.217, 20.38], [6.592, 8.34, 21.513], [7.481, 2.717, 23.473], [6.415, 3.073, 20.76], [6.249, 6.111, 22.686], [9.15, 9.976, 21.019], [2.059, 2.514, 23.307], [10.353, 5.835, 20.551], [2.812, 0.586, 23.135], [6.133, 7.921, 24.543], [7.647, 5.708, 16.924], [9.704, 7.797, 19.861], [4.011, 2.427, 21.294], [6.453, 0.306, 22.755], [4.693, 4.138, 23.409], [1.064, 3.74, 17.092], [3.581, 6.582, 24.934], [2.901, 4.102, 22.348], [4.306, 2.148, 18.527], [1.388, 10.188, 17.53], [8.616, 9.308, 23.834], [9.96, 0.842, 23.278], [6.823, 3.293, 18.17], [8.972, 2.438, 25.512], [10.402, 9.138, 18.424], [1.908, 5.677, 22.9], [4.528, 1.328, 23.959], [3.958, 6.321, 17.778], [2.222, 6.62, 19.03], [8.25, 0.966, 24.393], [5.468, 5.474, 18.89], [10.256, 9.329, 22.607], [8.374, 4.093, 24.608], [7.908, 0.77, 18.88], [1.55, 1.049, 21.219], [2.748, 6.048, 15.923], [2.531, 7.709, 23.69], [1.526, 9.641, 23.439], [4.851, 3.784, 19.684], [6.132, 1.197, 18.142], [7.923, 8.65, 19.112], [8.33, 0.408, 15.435], [2.833, 2.896, 17.121], [6.884, 8.805, 14.588], [9.663, 3.845, 18.607], [9.352, 6.414, 16.443], [10.28, 4.076, 13.294], [6.339, 0.288, 15.013], [4.851, 4.637, 16.565], [1.478, 3.798, 20.804], [6.577, 3.982, 16.284], [7.338, 6.31, 12.06], [2.676, 9.738, 18.977], [2.38, 9.466, 14.758], [5.824, 8.479, 11.763], [5.641, 7.415, 14.903], [3.04, 4.297, 18.468], [4.19, 8.456, 14.329], [1.099, 4.564, 14.393], [7.577, 5.778, 20.36], [10.064, 2.642, 17.305], [3.648, 7.512, 22.058], [1.531, 8.598, 16.202]]}, "structure_after_r2SCAN": {"cell_angstrom": [10.5, 10.5, 31.0], "elements": "Si O O Si Si Si Si O O Si Si O Si O O O O O O Si O O Si O O O O Si O Si O Si O O O O O O Si O O O Si O Si O Si Si O Si O Si Si O O Si O O O O O O O Si O Si O O O O O O O O O O Hf O O O O O O Hf Hf O Hf Hf Hf Hf O Hf O O Hf Hf Hf O O O O O O Hf Hf O O O O O O O Hf O O Hf O O O O O Hf O Hf O O O O O O O Hf O Hf O Hf Hf O O O Hf O Hf Hf O O Te O O Te Ga Te O O Te O O Te O Te O O O O Ga O O", "tags": "11100111110010101000110110011010100010101011100001110010100110110111010111121121121111111211121121112122112111212211122121112212122112112111221111111111111111111111111", "positions_angstrom": [[0.444, 0.799, 13.241], [4.199, 4.338, 10.984], [3.229, 8.062, 11.668], [3.596, 3.694, 6.828], [5.059, 10.08, 8.648], [7.445, 4.706, 12.357], [2.297, 5.643, 14.411], [9.959, 10.282, 12.489], [9.959, 2.095, 13.614], [1.832, 7.288, 11.873], [6.963, 6.134, 8.415], [6.933, 4.547, 8.706], [9.9, 9.316, 11.191], [4.485, 0.013, 5.437], [5.978, 4.307, 12.937], [4.47, 0.942, 7.951], [1.698, 1.234, 12.327], [0.477, 1.61, 8.095], [4.698, 9.013, 7.5], [1.615, 8.083, 7.286], [3.582, 5.136, 13.499], [10.203, 5.792, 9.556], [4.222, 6.594, 6.78], [0.159, 4.033, 11.566], [7.799, 3.805, 11.034], [10.227, 4.294, 7.437], [6.672, 10.283, 8.814], [4.399, 9.138, 11.487], [3.929, 2.576, 12.912], [5.058, 1.201, 6.434], [7.283, 1.844, 13.849], [3.952, 9.093, 6.036], [10.027, 10.313, 9.917], [4.401, 7.62, 5.5], [2.312, 8.982, 6.077], [0.42, 6.954, 7.214], [1.682, 6.898, 13.459], [8.428, 6.353, 7.712], [4.276, 3.158, 9.852], [5.656, 6.439, 7.523], [0.618, 8.255, 11.376], [4.059, 3.789, 8.375], [3.27, 1.433, 11.965], [3.346, 1.932, 10.42], [7.191, 3.254, 9.631], [4.502, 2.638, 5.984], [7.608, 0.792, 7.915], [0.862, 3.185, 7.912], [8.03, 2.126, 8.787], [7.15, 7.641, 11.167], [10.102, 6.354, 18.142], [0.782, 4.881, 10.386], [9.959, 5.845, 7.953], [2.048, 3.235, 6.812], [8.477, 8.556, 11.181], [10.395, 0.1, 8.348], [6.83, 7.134, 9.672], [1.39, 3.783, 9.338], [3.802, 5.15, 6.179], [4.32, 9.63, 9.959], [0.887, 0.294, 14.686], [8.996, 0.065, 7.486], [5.902, 1.904, 16.166], [4.411, 4.11, 12.591], [0.916, 9.347, 8.087], [8.661, 1.828, 14.664], [5.775, 2.541, 9.936], [4.066, 0.035, 12.287], [6.688, 1.162, 6.599], [1.855, 5.958, 10.957], [2.917, 7.122, 7.695], [8.559, 4.535, 13.51], [4.571, 7.573, 19.374], [1.987, 1.53, 18.252], [6.562, 10.074, 16.876], [6.861, 0.171, 25.536], [8.159, 3.858, 19.876], [8.837, 8.086, 16.317], [8.791, 5.948, 23.895], [5.49, 0.205, 19.758], [3.601, 9.962, 21.468], [10.055, 3.907, 23.154], [8.973, 2.876, 15.853], [8.693, 9.746, 17.532], [1.038, 4.821, 19.14], [3.122, 0.041, 16.105], [3.267, 0.802, 20.021], [5.775, 6.507, 20.72], [0.247, 2.246, 22.07], [5.388, 5.748, 24.405], [9.225, 7.45, 21.829], [5.694, 2.301, 22.674], [5.15, 7.533, 16.694], [3.701, 9.339, 24.363], [7.276, 9.918, 20.601], [10.437, 5.837, 22.608], [7.727, 7.526, 23.189], [10.203, 0.73, 17.23], [4.238, 4.993, 20.994], [0.936, 8.269, 20.9], [6.773, 4.749, 25.379], [9.2, 2.644, 20.961], [0.493, 7.449, 23.659], [5.621, 9.79, 24.345], [2.895, 8.121, 20.362], [6.654, 8.246, 21.473], [7.535, 2.614, 23.446], [6.469, 2.974, 20.716], [6.296, 6.016, 22.65], [9.204, 9.853, 20.982], [2.113, 2.411, 23.28], [10.396, 5.725, 20.518], [2.865, 0.483, 23.108], [6.186, 7.818, 24.515], [7.69, 5.639, 16.862], [9.732, 7.695, 19.845], [4.062, 2.326, 21.272], [6.506, 0.203, 22.728], [4.747, 4.035, 23.382], [1.125, 3.643, 17.077], [3.634, 6.479, 24.907], [2.954, 4.004, 22.331], [4.339, 2.061, 18.485], [1.414, 10.085, 17.516], [8.669, 9.205, 23.807], [10.013, 0.739, 23.25], [6.879, 3.217, 18.124], [9.025, 2.335, 25.485], [10.443, 9.03, 18.399], [1.961, 5.574, 22.873], [4.581, 1.225, 23.932], [4.005, 6.245, 17.767], [2.262, 6.516, 18.999], [8.303, 0.864, 24.366], [5.514, 5.379, 18.877], [10.313, 9.223, 22.588], [8.427, 3.99, 24.58], [7.954, 0.683, 18.859], [1.61, 0.959, 21.197], [2.777, 6.002, 15.894], [2.584, 7.606, 23.663], [1.579, 9.538, 23.411], [4.891, 3.696, 19.67], [6.185, 1.12, 18.126], [7.964, 8.561, 19.084], [8.383, 0.329, 15.361], [2.879, 2.798, 17.1], [6.872, 8.734, 14.569], [9.704, 3.74, 18.578], [9.4, 6.34, 16.406], [10.292, 4.046, 13.299], [6.386, 0.261, 14.994], [4.922, 4.596, 16.536], [1.548, 3.701, 20.762], [6.632, 3.929, 16.265], [7.366, 6.31, 12.052], [2.694, 9.643, 18.961], [2.451, 9.417, 14.743], [5.87, 8.494, 11.735], [5.662, 7.349, 14.914], [3.105, 4.206, 18.42], [4.19, 8.321, 14.292], [1.126, 4.514, 14.382], [7.632, 5.684, 20.343], [10.12, 2.544, 17.28], [3.703, 7.418, 22.031], [1.508, 8.552, 16.118]]}, "run_times": ["melt and quench of 2 cells with the learned potential PET-MAD, 64 runs (167 atoms): 2,304 to 5,700 s each on 4 vCPUs (AMD EPYC, Intel Xeon).", "r²SCAN relaxation, 128 runs (167 atoms): 124 to 1,288 s each on 16 vCPUs (AMD EPYC, Intel Xeon).", "HSE06 single point, 3 runs (167 atoms): 437 to 602 s each on 16 vCPUs (AMD EPYC)."]}